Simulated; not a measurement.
{"material": "amorphous Ti₀.₆Al₀.₄O₁.₈ on GaN", "family": "amorphous insulators on GaN and silicon carbide", "design": {"channel": "GaN", "host": "Ti", "guest": "Al", "share": 0.4, "nitrogen": 0}, "what": "one periodic stack of amorphous Ti₀.₆Al₀.₄O₁.₈ and GaN(0001), with two interfaces", "formula": "Al16Ga120Ti24H18N120O81", "method": "Quenched from the melt with the learned potential PET-MAD, and partly relaxed in r²SCAN with the channel's inner planes held. The barriers use this stack's line-up, HSE06 edges for the channel, and dielectric-dependent PBE0 edges for the vibrating glass. The channel is two mirrored halves, whose backs are capped with hydrogen and face each other across a gap.", "check_against_measurements": {"summary": "Barriers for holes were compared with 18 photoemission values from three groups, mostly of simple oxides on GaN. A change of insulator within one group's values was 0.63 eV off, against 1.03 eV for predicting no change, but among the metal oxides alone it was hardly better than predicting no change. Barriers for electrons failed the same check (1.6 eV off, no better than no change), and oxynitrides, the interface's own dipole and the other properties are unchecked.", "properties": {"barrier for holes": {"bar": "missed, with an error in a change of 0.63 eV, where 0.5 was allowed and predicting no change gives 1.03", "least_change_taken_as_resolved": "0.65 eV"}}, "failed": {"barrier for electrons": "an error in a change of 1.63 eV, against a bar of 0.50 and 1.60 for predicting no change"}}, "known_limit": "Against 12 measured cases on GaN and SiC, ten of this method's conduction edges were within about 0.8 eV, as often high as low. MgO's was about 3 eV too low, and that of an oxide of Al and Ti 1.5 eV too high. So a change in the barrier for electrons between insulators was no better than predicting none.", "caveats": ["By our own rule, a cell is partly crystallised if its cations' strongest Bragg peak is over half a perfect crystal's. Glassy ones have 0.15 to 0.4 of it, and some lie between.", "The hybrid's gaps of these glasses can miss those of real films by about 2 eV either way. Silica's is 9.9 eV against a measured 8.9 (Afanas'ev and Stesmans, 2000), and MgO's barriers on GaN are 2.3 eV for holes and 0.1 for electrons, against a measured 1.2 and 2.8 (Supardan and colleagues, 2019)."], "why_null": "On GaN, this method put the conduction edge about 3 eV too low for MgO, and 1.5 eV too high for an oxide of Al and Ti, so it gives no barrier for electrons for insulators like those.", "against_photoemission": "This very pair wasn't compared. In the check's Al₀.₆₄Ti₀.₃₆O₁.₆₈ on GaN, the insulator's conduction edge over the channel's valence edge is 1.55 eV above one group's measured value, and the barrier for holes is 0.66 eV above one group's measured value. This design may miss by another amount.", "quench_ps": 13.8, "partly_crystallised": false, "strongest_bragg_peak_of_the_cations": 0.391, "barriers_ev": {"electrons": null, "holes": 1.016}, "r2scan_gap_at_one_k_point_ev": 2.366, "largest_force_left_ev_angstrom": 0.297, "structure_from_learned_potential": {"lattice_angstrom": [[9.567, 5.524, 0.0], [-9.567, 5.524, 0.0], [0.0, 0.0, 45.04]], "sites_fractional": [["Ga", 0.9991, 0.4985, 0.6233], ["Ga", 0.1627, 0.8317, 0.624], ["Ga", 0.0028, 0.0027, 0.6201], ["Ga", 0.1674, 0.3347, 0.6227], ["Ga", 0.3361, 0.6649, 0.6243], ["Ga", 0.3402, 0.1706, 0.6246], ["Ga", 0.5051, 0.5071, 0.6204], ["Ga", 0.674, 0.8394, 0.6183], ["Ga", 0.503, 0.9988, 0.6244], ["Ga", 0.6678, 0.3347, 0.6242], ["Ga", 0.8351, 0.6686, 0.6225], ["Ga", 0.8357, 0.1696, 0.6228], ["N", 0.1681, 0.6665, 0.6102], ["N", 0.3338, 0.9984, 0.611], ["N", 0.1749, 0.1715, 0.6089], ["N", 0.3353, 0.5003, 0.608], ["N", 0.5005, 0.8331, 0.6088], ["N", 0.5043, 0.3373, 0.6087], ["N", 0.672, 0.6711, 0.607], ["N", 0.84, 0.0092, 0.6066], ["N", 0.6656, 0.1676, 0.6092], ["N", 0.8328, 0.4998, 0.6087], ["N", 0.0005, 0.8333, 0.6074], ["N", 0.0006, 0.335, 0.6085], ["Ga", 0.1668, 0.6666, 0.5662], ["Ga", 0.3333, 0.9998, 0.5664], ["Ga", 0.1689, 0.1682, 0.5655], ["Ga", 0.3333, 0.5001, 0.5651], ["Ga", 0.4989, 0.8332, 0.5653], ["Ga", 0.5008, 0.3333, 0.5655], ["Ga", 0.6678, 0.6668, 0.5642], ["Ga", 0.8349, 0.0022, 0.5641], ["Ga", 0.6663, 0.1669, 0.5658], ["Ga", 0.8329, 0.4996, 0.5655], ["Ga", 0.0, 0.8328, 0.5648], ["Ga", 0.9999, 0.3335, 0.5653], ["N", 0.0, 0.5, 0.5511], ["N", 0.1667, 0.8333, 0.5511], ["N", 0.0, 0.0, 0.5511], ["N", 0.1667, 0.3333, 0.5511], ["N", 0.3333, 0.6667, 0.5511], ["N", 0.3333, 0.1667, 0.5511], ["N", 0.5, 0.5, 0.5511], ["N", 0.6667, 0.8333, 0.5511], ["N", 0.5, 0.0, 0.5511], ["N", 0.6667, 0.3333, 0.5511], ["N", 0.8333, 0.6667, 0.5511], ["N", 0.8333, 0.1667, 0.5511], ["Ga", 0.0, 0.5, 0.5076], ["Ga", 0.1667, 0.8333, 0.5076], ["Ga", 0.0, 0.0, 0.5076], ["Ga", 0.1667, 0.3333, 0.5076], ["Ga", 0.3333, 0.6667, 0.5076], ["Ga", 0.3333, 0.1667, 0.5076], ["Ga", 0.5, 0.5, 0.5076], ["Ga", 0.6667, 0.8333, 0.5076], ["Ga", 0.5, 0.0, 0.5076], ["Ga", 0.6667, 0.3333, 0.5076], ["Ga", 0.8333, 0.6667, 0.5076], ["Ga", 0.8333, 0.1667, 0.5076], ["N", 0.1667, 0.6667, 0.4934], ["N", 0.3333, 1.0, 0.4934], ["N", 0.1667, 0.1667, 0.4934], ["N", 0.3333, 0.5, 0.4934], ["N", 0.5, 0.8333, 0.4934], ["N", 0.5, 0.3333, 0.4934], ["N", 0.6667, 0.6667, 0.4934], ["N", 0.8333, 1.0, 0.4934], ["N", 0.6667, 0.1667, 0.4934], ["N", 0.8333, 0.5, 0.4934], ["N", 0.0, 0.8333, 0.4934], ["N", 1.0, 0.3333, 0.4934], ["Ga", 0.1667, 0.6667, 0.45], ["Ga", 0.3333, 1.0, 0.45], ["Ga", 0.1667, 0.1667, 0.45], ["Ga", 0.3333, 0.5, 0.45], ["Ga", 0.5, 0.8333, 0.45], ["Ga", 0.5, 0.3333, 0.45], ["Ga", 0.6667, 0.6667, 0.45], ["Ga", 0.8333, 1.0, 0.45], ["Ga", 0.6667, 0.1667, 0.45], ["Ga", 0.8333, 0.5, 0.45], ["Ga", 0.0, 0.8333, 0.45], ["Ga", 1.0, 0.3333, 0.45], ["N", 0.0, 0.5, 0.4357], ["N", 0.1667, 0.8333, 0.4357], ["N", 0.0, 0.0, 0.4357], ["N", 0.1667, 0.3333, 0.4357], ["N", 0.3333, 0.6667, 0.4357], ["N", 0.3333, 0.1667, 0.4357], ["N", 0.5, 0.5, 0.4357], ["N", 0.6667, 0.8333, 0.4357], ["N", 0.5, 0.0, 0.4357], ["N", 0.6667, 0.3333, 0.4357], ["N", 0.8333, 0.6667, 0.4357], ["N", 0.8333, 0.1667, 0.4357], ["Ga", 0.0, 0.5, 0.3923], ["Ga", 0.1667, 0.8333, 0.3923], ["Ga", 0.0, 0.0, 0.3923], ["Ga", 0.1667, 0.3333, 0.3923], ["Ga", 0.3333, 0.6667, 0.3923], ["Ga", 0.3333, 0.1667, 0.3923], ["Ga", 0.5, 0.5, 0.3923], ["Ga", 0.6667, 0.8333, 0.3923], ["Ga", 0.5, 0.0, 0.3923], ["Ga", 0.6667, 0.3333, 0.3923], ["Ga", 0.8333, 0.6667, 0.3923], ["Ga", 0.8333, 0.1667, 0.3923], ["N", 0.1667, 0.6667, 0.3781], ["N", 0.3333, 1.0, 0.3781], ["N", 0.1667, 0.1667, 0.3781], ["N", 0.3333, 0.5, 0.3781], ["N", 0.5, 0.8333, 0.3781], ["N", 0.5, 0.3333, 0.3781], ["N", 0.6667, 0.6667, 0.3781], ["N", 0.8333, 1.0, 0.3781], ["N", 0.6667, 0.1667, 0.3781], ["N", 0.8333, 0.5, 0.3781], ["N", 0.0, 0.8333, 0.3781], ["N", 1.0, 0.3333, 0.3781], ["H", 0.3333, 1.0, 0.3554], ["H", 0.1667, 0.1667, 0.3554], ["H", 0.3333, 0.5, 0.3554], ["H", 0.5, 0.8333, 0.3554], ["H", 0.6667, 0.6667, 0.3554], ["H", 0.6667, 0.1667, 0.3554], ["H", 0.8333, 0.5, 0.3554], ["H", 0.0, 0.8333, 0.3554], ["H", 1.0, 0.3333, 0.3554], ["Ga", 0.9949, 0.4934, 0.0015], ["Ga", 0.1636, 0.8287, 0.9999], ["Ga", 0.0073, 0.9987, 0.9997], ["Ga", 0.1662, 0.3328, 0.0016], ["Ga", 0.3307, 0.664, 0.0016], ["Ga", 0.3378, 0.1674, 0.0019], ["Ga", 0.4966, 0.4976, 0.0014], ["Ga", 0.6653, 0.8354, 0.9963], ["Ga", 0.4986, 0.0007, 0.9995], ["Ga", 0.6654, 0.3324, 0.9994], ["Ga", 0.8339, 0.6675, 0.9998], ["Ga", 0.8299, 0.1625, 0.0014], ["N", 0.1627, 0.6612, 0.0151], ["N", 0.3309, 0.9951, 0.0145], ["N", 0.1685, 0.167, 0.0144], ["N", 0.3323, 0.4988, 0.0155], ["N", 0.4991, 0.833, 0.0132], ["N", 0.5018, 0.335, 0.0155], ["N", 0.6642, 0.6687, 0.0128], ["N", 0.8361, 0.9966, 0.0128], ["N", 0.6657, 0.1666, 0.0147], ["N", 0.8314, 0.499, 0.014], ["N", 0.0, 0.8315, 0.0151], ["N", 0.9967, 0.3284, 0.0152], ["Ga", 0.1662, 0.6663, 0.0579], ["Ga", 0.333, 0.9986, 0.0576], ["Ga", 0.1666, 0.1663, 0.0578], ["Ga", 0.3335, 0.5, 0.0583], ["Ga", 0.5007, 0.8338, 0.057], ["Ga", 0.5007, 0.3338, 0.0581], ["Ga", 0.6667, 0.6679, 0.0568], ["Ga", 0.8336, 0.9987, 0.0568], ["Ga", 0.6664, 0.167, 0.0577], ["Ga", 0.8328, 0.4999, 0.0574], ["Ga", 0.0002, 0.833, 0.0578], ["Ga", 0.9996, 0.3328, 0.0582], ["N", 0.0, 0.5, 0.0719], ["N", 0.1667, 0.8333, 0.0719], ["N", 0.0, 0.0, 0.0719], ["N", 0.1667, 0.3333, 0.0719], ["N", 0.3333, 0.6667, 0.0719], ["N", 0.3333, 0.1667, 0.0719], ["N", 0.5, 0.5, 0.0719], ["N", 0.6667, 0.8333, 0.0719], ["N", 0.5, 0.0, 0.0719], ["N", 0.6667, 0.3333, 0.0719], ["N", 0.8333, 0.6667, 0.0719], ["N", 0.8333, 0.1667, 0.0719], ["Ga", 0.0, 0.5, 0.1153], ["Ga", 0.1667, 0.8333, 0.1153], ["Ga", 0.0, 0.0, 0.1153], ["Ga", 0.1667, 0.3333, 0.1153], ["Ga", 0.3333, 0.6667, 0.1153], ["Ga", 0.3333, 0.1667, 0.1153], ["Ga", 0.5, 0.5, 0.1153], ["Ga", 0.6667, 0.8333, 0.1153], ["Ga", 0.5, 0.0, 0.1153], ["Ga", 0.6667, 0.3333, 0.1153], ["Ga", 0.8333, 0.6667, 0.1153], ["Ga", 0.8333, 0.1667, 0.1153], ["N", 0.1667, 0.6667, 0.1295], ["N", 0.3333, 1.0, 0.1295], ["N", 0.1667, 0.1667, 0.1295], ["N", 0.3333, 0.5, 0.1295], ["N", 0.5, 0.8333, 0.1295], ["N", 0.5, 0.3333, 0.1295], ["N", 0.6667, 0.6667, 0.1295], ["N", 0.8333, 1.0, 0.1295], ["N", 0.6667, 0.1667, 0.1295], ["N", 0.8333, 0.5, 0.1295], ["N", 0.0, 0.8333, 0.1295], ["N", 1.0, 0.3333, 0.1295], ["Ga", 0.1667, 0.6667, 0.173], ["Ga", 0.3333, 1.0, 0.173], ["Ga", 0.1667, 0.1667, 0.173], ["Ga", 0.3333, 0.5, 0.173], ["Ga", 0.5, 0.8333, 0.173], ["Ga", 0.5, 0.3333, 0.173], ["Ga", 0.6667, 0.6667, 0.173], ["Ga", 0.8333, 1.0, 0.173], ["Ga", 0.6667, 0.1667, 0.173], ["Ga", 0.8333, 0.5, 0.173], ["Ga", 0.0, 0.8333, 0.173], ["Ga", 1.0, 0.3333, 0.173], ["N", 0.0, 0.5, 0.1872], ["N", 0.1667, 0.8333, 0.1872], ["N", 0.0, 0.0, 0.1872], ["N", 0.1667, 0.3333, 0.1872], ["N", 0.3333, 0.6667, 0.1872], ["N", 0.3333, 0.1667, 0.1872], ["N", 0.5, 0.5, 0.1872], ["N", 0.6667, 0.8333, 0.1872], ["N", 0.5, 0.0, 0.1872], ["N", 0.6667, 0.3333, 0.1872], ["N", 0.8333, 0.6667, 0.1872], ["N", 0.8333, 0.1667, 0.1872], ["Ga", 0.0, 0.5, 0.2307], ["Ga", 0.1667, 0.8333, 0.2307], ["Ga", 0.0, 0.0, 0.2307], ["Ga", 0.1667, 0.3333, 0.2307], ["Ga", 0.3333, 0.6667, 0.2307], ["Ga", 0.3333, 0.1667, 0.2307], ["Ga", 0.5, 0.5, 0.2307], ["Ga", 0.6667, 0.8333, 0.2307], ["Ga", 0.5, 0.0, 0.2307], ["Ga", 0.6667, 0.3333, 0.2307], ["Ga", 0.8333, 0.6667, 0.2307], ["Ga", 0.8333, 0.1667, 0.2307], ["N", 0.1667, 0.6667, 0.2449], ["N", 0.3333, 1.0, 0.2449], ["N", 0.1667, 0.1667, 0.2449], ["N", 0.3333, 0.5, 0.2449], ["N", 0.5, 0.8333, 0.2449], ["N", 0.5, 0.3333, 0.2449], ["N", 0.6667, 0.6667, 0.2449], ["N", 0.8333, 1.0, 0.2449], ["N", 0.6667, 0.1667, 0.2449], ["N", 0.8333, 0.5, 0.2449], ["N", 0.0, 0.8333, 0.2449], ["N", 1.0, 0.3333, 0.2449], ["H", 0.3333, 1.0, 0.2675], ["H", 0.1667, 0.1667, 0.2675], ["H", 0.3333, 0.5, 0.2675], ["H", 0.5, 0.8333, 0.2675], ["H", 0.6667, 0.6667, 0.2675], ["H", 0.6667, 0.1667, 0.2675], ["H", 0.8333, 0.5, 0.2675], ["H", 0.0, 0.8333, 0.2675], ["H", 1.0, 0.3333, 0.2675], ["Ti", 0.695, 0.7127, 0.6874], ["O", 0.6673, 0.1416, 0.7105], ["O", 0.1449, 0.7864, 0.9601], ["O", 0.1602, 0.0111, 0.8176], ["Ti", 0.6847, 0.9758, 0.6846], ["O", 0.3003, 0.9018, 0.8103], ["O", 0.4748, 0.1003, 0.8536], ["O", 0.8324, 0.6798, 0.9598], ["O", 0.2563, 0.4574, 0.7936], ["O", 0.3268, 0.6201, 0.8543], ["O", 0.71, 0.7432, 0.7547], ["Al", 0.3466, 0.3612, 0.7881], ["O", 0.664, 0.8794, 0.9562], ["O", 0.6614, 0.954, 0.8992], ["Ti", 0.2253, 0.8511, 0.8993], ["O", 0.2281, 0.754, 0.7512], ["Al", 0.7247, 0.0841, 0.7444], ["O", 0.3433, 0.6385, 0.6641], ["Ti", 0.0514, 0.9167, 0.6884], ["O", 0.467, 0.661, 0.9169], ["O", 0.0567, 0.1486, 0.7999], ["O", 0.8015, 0.042, 0.8309], ["O", 0.9494, 0.8022, 0.849], ["Al", 0.8463, 0.9146, 0.741], ["O", 0.1671, 0.3285, 0.8503], ["Al", 0.3266, 0.4981, 0.9428], ["O", 0.6718, 0.3345, 0.6674], ["O", 0.1833, 0.0587, 0.7084], ["O", 0.9651, 0.3258, 0.8177], ["O", 0.1553, 0.353, 0.6628], ["Ti", 0.2392, 0.5909, 0.7559], ["O", 0.3982, 0.9809, 0.7234], ["Al", 0.1515, 0.1652, 0.8343], ["O", 0.7236, 0.8687, 0.6579], ["Ti", 0.4902, 0.0999, 0.697], ["Ti", 0.6739, 0.0351, 0.9363], ["O", 0.0109, 0.7271, 0.7155], ["O", 0.3543, 0.3724, 0.7025], ["O", 0.9698, 0.2615, 0.9085], ["Ti", 0.8809, 0.4129, 0.7558], ["O", 0.5589, 0.9401, 0.7561], ["O", 0.8105, 0.0327, 0.7171], ["O", 0.7902, 0.5102, 0.7636], ["Al", 0.9432, 0.8256, 0.9389], ["O", 0.0028, 0.4757, 0.9592], ["O", 0.119, 0.8063, 0.6645], ["Ti", 0.3867, 0.9375, 0.768], ["O", 0.8378, 0.1751, 0.9598], ["O", 0.3184, 0.0285, 0.917], ["O", 0.5018, 0.3163, 0.9145], ["Ti", 0.662, 0.5548, 0.7524], ["O", 0.8624, 0.8406, 0.7056], ["Al", 0.8165, 0.3168, 0.6826], ["O", 0.8024, 0.2286, 0.7691], ["O", 0.0552, 0.8536, 0.9076], ["Ti", 0.602, 0.4584, 0.9362], ["O", 0.96, 0.4876, 0.6643], ["Ti", 0.1163, 0.2635, 0.8914], ["Ti", 0.6609, 0.8632, 0.8377], ["Al", 0.4921, 0.1642, 0.935], ["O", 0.3355, 0.2547, 0.8196], ["O", 0.5267, 0.0373, 0.9594], ["O", 0.6776, 0.6112, 0.9121], ["O", 0.1608, 0.3494, 0.9609], ["Ti", 0.3246, 0.6476, 0.8934], ["O", 0.517, 0.8959, 0.8457], ["Ti", 0.142, 0.4528, 0.8242], ["O", 0.1628, 0.6559, 0.9094], ["O", 0.9999, 0.9319, 0.7562], ["O", 0.2054, 0.8366, 0.86], ["O", 0.2561, 0.2278, 0.7604], ["Al", 0.1361, 0.0611, 0.778], ["O", 0.3957, 0.8506, 0.8961], ["Al", 0.2127, 0.0809, 0.9377], ["O", 0.8786, 0.4016, 0.7167], ["Ti", 0.5575, 0.7733, 0.7683], ["O", 0.4865, 0.113, 0.7878], ["O", 0.6845, 0.7664, 0.8669], ["O", 0.5409, 0.5316, 0.6613], ["O", 0.6466, 0.3375, 0.9591], ["O", 0.6459, 0.5414, 0.7108], ["Al", 0.1464, 0.6386, 0.9481], ["O", 0.5258, 0.9898, 0.6659], ["Al", 0.9659, 0.9052, 0.8806], ["O", 0.4837, 0.2525, 0.7178], ["Al", 0.3075, 0.2185, 0.7239], ["O", 0.3863, 0.7556, 0.79], ["O", 0.0567, 0.0795, 0.8673], ["Ti", 0.0826, 0.8021, 0.7532], ["O", 0.1936, 0.5117, 0.7195], ["Ti", 0.8879, 0.149, 0.7996], ["O", 0.0533, 0.9825, 0.9599], ["O", 0.4668, 0.4838, 0.9599], ["Al", 0.5383, 0.0084, 0.8794], ["Al", 0.9951, 0.3178, 0.9453], ["O", 0.0141, 0.7375, 0.7897], ["O", 0.2345, 0.9781, 0.763], ["Ti", 0.3885, 0.101, 0.8211], ["Ti", 0.3294, 0.7636, 0.8277], ["O", 0.516, 0.454, 0.7747], ["O", 0.1417, 0.6256, 0.8247], ["O", 0.4031, 0.1988, 0.664], ["O", 0.8398, 0.6693, 0.6639], ["O", 0.1871, 0.1953, 0.9166], ["Ti", 0.2759, 0.4842, 0.6869], ["O", 0.602, 0.7939, 0.7036], ["O", 0.2386, 0.4571, 0.9074], ["O", 0.606, 0.7527, 0.8065], ["O", 0.3556, 0.1644, 0.9621], ["O", 0.8054, 0.0058, 0.7701], ["Ti", 0.6621, 0.767, 0.9066], ["Ti", 0.0841, 0.8118, 0.8264], ["O", 0.0563, 0.4945, 0.7694], ["O", 0.8588, 0.8854, 0.9129], ["O", 0.4269, 0.6253, 0.7496], ["O", 0.0268, 0.0069, 0.6598], ["Ti", 0.5184, 0.3765, 0.6839], ["Al", 0.9765, 0.6428, 0.6804], ["O", 0.2954, 0.6293, 0.9609], ["O", 0.8175, 0.1717, 0.6638], ["O", 0.6027, 0.1314, 0.9101]]}, "structure_after_r2scan": {"lattice_angstrom": [[9.567, 5.524, 0.0], [-9.567, 5.524, 0.0], [0.0, 0.0, 45.04]], "sites_fractional": [["Ga", 0.9998, 0.5002, 0.6228], ["Ga", 0.163, 0.8334, 0.6239], ["Ga", 0.0025, 0.0029, 0.6203], ["Ga", 0.1672, 0.3353, 0.623], ["Ga", 0.3365, 0.6652, 0.6243], ["Ga", 0.3408, 0.1715, 0.6244], ["Ga", 0.5045, 0.5064, 0.6206], ["Ga", 0.6736, 0.8395, 0.6188], ["Ga", 0.5028, 0.999, 0.6244], ["Ga", 0.6675, 0.3351, 0.6242], ["Ga", 0.8348, 0.6691, 0.6225], ["Ga", 0.8348, 0.1694, 0.6232], ["N", 0.1689, 0.6679, 0.6102], ["N", 0.3343, 0.9995, 0.6109], ["N", 0.1744, 0.1717, 0.6092], ["N", 0.335, 0.5003, 0.608], ["N", 0.5008, 0.8335, 0.6088], ["N", 0.5048, 0.3378, 0.6085], ["N", 0.6715, 0.6712, 0.6073], ["N", 0.8395, 0.0093, 0.6068], ["N", 0.6655, 0.1679, 0.6092], ["N", 0.833, 0.5007, 0.6087], ["N", 0.0002, 0.834, 0.6074], ["N", 0.0004, 0.3354, 0.6087], ["Ga", 0.1671, 0.6669, 0.5661], ["Ga", 0.3334, 0.9999, 0.5664], ["Ga", 0.1688, 0.1683, 0.5657], ["Ga", 0.3332, 0.5, 0.5652], ["Ga", 0.499, 0.8333, 0.5654], ["Ga", 0.501, 0.3336, 0.5654], ["Ga", 0.6678, 0.6669, 0.5645], ["Ga", 0.8348, 0.0023, 0.5643], ["Ga", 0.6663, 0.167, 0.5659], ["Ga", 0.8328, 0.4997, 0.5655], ["Ga", 0.9999, 0.8329, 0.5649], ["Ga", 0.9999, 0.3335, 0.5655], ["N", 0.0, 0.5, 0.5511], ["N", 0.1667, 0.8333, 0.5511], ["N", 0.0, 0.0, 0.5511], ["N", 0.1667, 0.3333, 0.5511], ["N", 0.3333, 0.6667, 0.5511], ["N", 0.3333, 0.1667, 0.5511], ["N", 0.5, 0.5, 0.5511], ["N", 0.6667, 0.8333, 0.5511], ["N", 0.5, 0.0, 0.5511], ["N", 0.6667, 0.3333, 0.5511], ["N", 0.8333, 0.6667, 0.5511], ["N", 0.8333, 0.1667, 0.5511], ["Ga", 0.0, 0.5, 0.5076], ["Ga", 0.1667, 0.8333, 0.5076], ["Ga", 0.0, 0.0, 0.5076], ["Ga", 0.1667, 0.3333, 0.5076], ["Ga", 0.3333, 0.6667, 0.5076], ["Ga", 0.3333, 0.1667, 0.5076], ["Ga", 0.5, 0.5, 0.5076], ["Ga", 0.6667, 0.8333, 0.5076], ["Ga", 0.5, 0.0, 0.5076], ["Ga", 0.6667, 0.3333, 0.5076], ["Ga", 0.8333, 0.6667, 0.5076], ["Ga", 0.8333, 0.1667, 0.5076], ["N", 0.1667, 0.6667, 0.4934], ["N", 0.3333, 1.0, 0.4934], ["N", 0.1667, 0.1667, 0.4934], ["N", 0.3333, 0.5, 0.4934], ["N", 0.5, 0.8333, 0.4934], ["N", 0.5, 0.3333, 0.4934], ["N", 0.6667, 0.6667, 0.4934], ["N", 0.8333, 1.0, 0.4934], ["N", 0.6667, 0.1667, 0.4934], ["N", 0.8333, 0.5, 0.4934], ["N", 0.0, 0.8333, 0.4934], ["N", 1.0, 0.3333, 0.4934], ["Ga", 0.1667, 0.6667, 0.45], ["Ga", 0.3333, 1.0, 0.45], ["Ga", 0.1667, 0.1667, 0.45], ["Ga", 0.3333, 0.5, 0.45], ["Ga", 0.5, 0.8333, 0.45], ["Ga", 0.5, 0.3333, 0.45], ["Ga", 0.6667, 0.6667, 0.45], ["Ga", 0.8333, 1.0, 0.45], ["Ga", 0.6667, 0.1667, 0.45], ["Ga", 0.8333, 0.5, 0.45], ["Ga", 0.0, 0.8333, 0.45], ["Ga", 1.0, 0.3333, 0.45], ["N", 0.0, 0.5, 0.4357], ["N", 0.1667, 0.8333, 0.4357], ["N", 0.0, 0.0, 0.4357], ["N", 0.1667, 0.3333, 0.4357], ["N", 0.3333, 0.6667, 0.4357], ["N", 0.3333, 0.1667, 0.4357], ["N", 0.5, 0.5, 0.4357], ["N", 0.6667, 0.8333, 0.4357], ["N", 0.5, 0.0, 0.4357], ["N", 0.6667, 0.3333, 0.4357], ["N", 0.8333, 0.6667, 0.4357], ["N", 0.8333, 0.1667, 0.4357], ["Ga", 0.0, 0.5, 0.3923], ["Ga", 0.1667, 0.8333, 0.3923], ["Ga", 0.0, 0.0, 0.3923], ["Ga", 0.1667, 0.3333, 0.3923], ["Ga", 0.3333, 0.6667, 0.3923], ["Ga", 0.3333, 0.1667, 0.3923], ["Ga", 0.5, 0.5, 0.3923], ["Ga", 0.6667, 0.8333, 0.3923], ["Ga", 0.5, 0.0, 0.3923], ["Ga", 0.6667, 0.3333, 0.3923], ["Ga", 0.8333, 0.6667, 0.3923], ["Ga", 0.8333, 0.1667, 0.3923], ["N", 0.1667, 0.6667, 0.3781], ["N", 0.3333, 1.0, 0.3781], ["N", 0.1667, 0.1667, 0.3781], ["N", 0.3333, 0.5, 0.3781], ["N", 0.5, 0.8333, 0.3781], ["N", 0.5, 0.3333, 0.3781], ["N", 0.6667, 0.6667, 0.3781], ["N", 0.8333, 1.0, 0.3781], ["N", 0.6667, 0.1667, 0.3781], ["N", 0.8333, 0.5, 0.3781], ["N", 0.0, 0.8333, 0.3781], ["N", 1.0, 0.3333, 0.3781], ["H", 0.3333, 1.0, 0.3554], ["H", 0.1667, 0.1667, 0.3554], ["H", 0.3333, 0.5, 0.3554], ["H", 0.5, 0.8333, 0.3554], ["H", 0.6667, 0.6667, 0.3554], ["H", 0.6667, 0.1667, 0.3554], ["H", 0.8333, 0.5, 0.3554], ["H", 0.0, 0.8333, 0.3554], ["H", 1.0, 0.3333, 0.3554], ["Ga", 0.9938, 0.4925, 0.0013], ["Ga", 0.1589, 0.8273, 0.9997], ["Ga", 0.0076, 0.9988, 0.9997], ["Ga", 0.1655, 0.3326, 0.0019], ["Ga", 0.3296, 0.6641, 0.0012], ["Ga", 0.3369, 0.1673, 0.0019], ["Ga", 0.4953, 0.4968, 0.0011], ["Ga", 0.6648, 0.8343, 0.9961], ["Ga", 0.4978, 0.0006, 0.0], ["Ga", 0.6646, 0.3322, 0.9992], ["Ga", 0.8311, 0.6652, 0.0001], ["Ga", 0.8294, 0.1625, 0.0018], ["N", 0.1617, 0.6617, 0.0146], ["N", 0.3283, 0.9936, 0.0141], ["N", 0.1683, 0.1672, 0.0145], ["N", 0.3317, 0.4994, 0.0153], ["N", 0.4987, 0.8327, 0.013], ["N", 0.5014, 0.335, 0.0154], ["N", 0.6624, 0.6677, 0.0128], ["N", 0.8354, 0.9961, 0.0125], ["N", 0.665, 0.1665, 0.0148], ["N", 0.8308, 0.4977, 0.0141], ["N", 0.9972, 0.8305, 0.0153], ["N", 0.9963, 0.3285, 0.0153], ["Ga", 0.166, 0.6664, 0.0577], ["Ga", 0.3325, 0.9984, 0.0575], ["Ga", 0.1666, 0.1664, 0.0578], ["Ga", 0.3335, 0.5001, 0.0582], ["Ga", 0.5006, 0.8336, 0.0569], ["Ga", 0.5008, 0.334, 0.0581], ["Ga", 0.6662, 0.6677, 0.0568], ["Ga", 0.8335, 0.9985, 0.0568], ["Ga", 0.6663, 0.1673, 0.0578], ["Ga", 0.8327, 0.4997, 0.0574], ["Ga", 0.9998, 0.8329, 0.0579], ["Ga", 0.9995, 0.3329, 0.0583], ["N", 0.0, 0.5, 0.0719], ["N", 0.1667, 0.8333, 0.0719], ["N", 0.0, 0.0, 0.0719], ["N", 0.1667, 0.3333, 0.0719], ["N", 0.3333, 0.6667, 0.0719], ["N", 0.3333, 0.1667, 0.0719], ["N", 0.5, 0.5, 0.0719], ["N", 0.6667, 0.8333, 0.0719], ["N", 0.5, 0.0, 0.0719], ["N", 0.6667, 0.3333, 0.0719], ["N", 0.8333, 0.6667, 0.0719], ["N", 0.8333, 0.1667, 0.0719], ["Ga", 0.0, 0.5, 0.1153], ["Ga", 0.1667, 0.8333, 0.1153], ["Ga", 0.0, 0.0, 0.1153], ["Ga", 0.1667, 0.3333, 0.1153], ["Ga", 0.3333, 0.6667, 0.1153], ["Ga", 0.3333, 0.1667, 0.1153], ["Ga", 0.5, 0.5, 0.1153], ["Ga", 0.6667, 0.8333, 0.1153], ["Ga", 0.5, 0.0, 0.1153], ["Ga", 0.6667, 0.3333, 0.1153], ["Ga", 0.8333, 0.6667, 0.1153], ["Ga", 0.8333, 0.1667, 0.1153], ["N", 0.1667, 0.6667, 0.1295], ["N", 0.3333, 1.0, 0.1295], ["N", 0.1667, 0.1667, 0.1295], ["N", 0.3333, 0.5, 0.1295], ["N", 0.5, 0.8333, 0.1295], ["N", 0.5, 0.3333, 0.1295], ["N", 0.6667, 0.6667, 0.1295], ["N", 0.8333, 1.0, 0.1295], ["N", 0.6667, 0.1667, 0.1295], ["N", 0.8333, 0.5, 0.1295], ["N", 0.0, 0.8333, 0.1295], ["N", 1.0, 0.3333, 0.1295], ["Ga", 0.1667, 0.6667, 0.173], ["Ga", 0.3333, 1.0, 0.173], ["Ga", 0.1667, 0.1667, 0.173], ["Ga", 0.3333, 0.5, 0.173], ["Ga", 0.5, 0.8333, 0.173], ["Ga", 0.5, 0.3333, 0.173], ["Ga", 0.6667, 0.6667, 0.173], ["Ga", 0.8333, 1.0, 0.173], ["Ga", 0.6667, 0.1667, 0.173], ["Ga", 0.8333, 0.5, 0.173], ["Ga", 0.0, 0.8333, 0.173], ["Ga", 1.0, 0.3333, 0.173], ["N", 0.0, 0.5, 0.1872], ["N", 0.1667, 0.8333, 0.1872], ["N", 0.0, 0.0, 0.1872], ["N", 0.1667, 0.3333, 0.1872], ["N", 0.3333, 0.6667, 0.1872], ["N", 0.3333, 0.1667, 0.1872], ["N", 0.5, 0.5, 0.1872], ["N", 0.6667, 0.8333, 0.1872], ["N", 0.5, 0.0, 0.1872], ["N", 0.6667, 0.3333, 0.1872], ["N", 0.8333, 0.6667, 0.1872], ["N", 0.8333, 0.1667, 0.1872], ["Ga", 0.0, 0.5, 0.2307], ["Ga", 0.1667, 0.8333, 0.2307], ["Ga", 0.0, 0.0, 0.2307], ["Ga", 0.1667, 0.3333, 0.2307], ["Ga", 0.3333, 0.6667, 0.2307], ["Ga", 0.3333, 0.1667, 0.2307], ["Ga", 0.5, 0.5, 0.2307], ["Ga", 0.6667, 0.8333, 0.2307], ["Ga", 0.5, 0.0, 0.2307], ["Ga", 0.6667, 0.3333, 0.2307], ["Ga", 0.8333, 0.6667, 0.2307], ["Ga", 0.8333, 0.1667, 0.2307], ["N", 0.1667, 0.6667, 0.2449], ["N", 0.3333, 1.0, 0.2449], ["N", 0.1667, 0.1667, 0.2449], ["N", 0.3333, 0.5, 0.2449], ["N", 0.5, 0.8333, 0.2449], ["N", 0.5, 0.3333, 0.2449], ["N", 0.6667, 0.6667, 0.2449], ["N", 0.8333, 1.0, 0.2449], ["N", 0.6667, 0.1667, 0.2449], ["N", 0.8333, 0.5, 0.2449], ["N", 0.0, 0.8333, 0.2449], ["N", 1.0, 0.3333, 0.2449], ["H", 0.3333, 1.0, 0.2675], ["H", 0.1667, 0.1667, 0.2675], ["H", 0.3333, 0.5, 0.2675], ["H", 0.5, 0.8333, 0.2675], ["H", 0.6667, 0.6667, 0.2675], ["H", 0.6667, 0.1667, 0.2675], ["H", 0.8333, 0.5, 0.2675], ["H", 0.0, 0.8333, 0.2675], ["H", 1.0, 0.3333, 0.2675], ["Ti", 0.6925, 0.711, 0.6878], ["O", 0.6538, 0.124, 0.7121], ["O", 0.1198, 0.7754, 0.9598], ["O", 0.1596, 0.0043, 0.8182], ["Ti", 0.6799, 0.9729, 0.6857], ["O", 0.306, 0.8995, 0.8088], ["O", 0.4736, 0.0925, 0.8539], ["O", 0.8284, 0.6728, 0.9601], ["O", 0.2506, 0.4505, 0.794], ["O", 0.3131, 0.6095, 0.8554], ["O", 0.706, 0.74, 0.756], ["Al", 0.3421, 0.355, 0.7892], ["O", 0.6585, 0.8719, 0.9554], ["O", 0.6612, 0.9541, 0.9008], ["Ti", 0.221, 0.8521, 0.8986], ["O", 0.2329, 0.755, 0.7546], ["Al", 0.719, 0.0774, 0.7456], ["O", 0.3453, 0.6388, 0.6641], ["Ti", 0.048, 0.9177, 0.689], ["O", 0.4679, 0.6605, 0.9161], ["O", 0.0477, 0.1381, 0.8013], ["O", 0.7888, 0.0542, 0.8316], ["O", 0.9557, 0.7912, 0.8495], ["Al", 0.8417, 0.9095, 0.742], ["O", 0.1618, 0.3205, 0.8509], ["Al", 0.3242, 0.498, 0.9426], ["O", 0.6746, 0.3373, 0.6671], ["O", 0.1814, 0.06, 0.7085], ["O", 0.9681, 0.3297, 0.8174], ["O", 0.1578, 0.3543, 0.6631], ["Ti", 0.2418, 0.5897, 0.7569], ["O", 0.3867, 0.9731, 0.7233], ["Al", 0.1429, 0.1539, 0.8354], ["O", 0.7197, 0.8669, 0.6584], ["Ti", 0.4851, 0.0933, 0.6973], ["Ti", 0.6706, 0.0377, 0.9371], ["O", 0.0137, 0.7262, 0.7154], ["O", 0.3541, 0.3715, 0.7033], ["O", 0.9636, 0.2558, 0.9087], ["Ti", 0.8773, 0.409, 0.7555], ["O", 0.5529, 0.9366, 0.7589], ["O", 0.8063, 0.0282, 0.7181], ["O", 0.7854, 0.506, 0.7627], ["Al", 0.9617, 0.8168, 0.9413], ["O", 0.9998, 0.4717, 0.959], ["O", 0.1191, 0.8112, 0.6643], ["Ti", 0.3851, 0.9461, 0.7676], ["O", 0.8361, 0.1732, 0.9601], ["O", 0.3133, 0.0287, 0.9174], ["O", 0.5046, 0.3202, 0.9139], ["Ti", 0.6566, 0.5522, 0.753], ["O", 0.8585, 0.8367, 0.7063], ["Al", 0.8233, 0.3251, 0.6809], ["O", 0.7984, 0.225, 0.7696], ["O", 0.0438, 0.8362, 0.9058], ["Ti", 0.6045, 0.4627, 0.9357], ["O", 0.964, 0.4931, 0.6641], ["Ti", 0.108, 0.2559, 0.8911], ["Ti", 0.6744, 0.8726, 0.8415], ["Al", 0.4934, 0.1692, 0.9356], ["O", 0.3279, 0.248, 0.8207], ["O", 0.524, 0.0372, 0.9598], ["O", 0.6754, 0.6151, 0.9119], ["O", 0.1596, 0.3482, 0.9612], ["Ti", 0.3225, 0.6479, 0.8943], ["O", 0.5152, 0.8809, 0.8496], ["Ti", 0.1439, 0.4539, 0.8253], ["O", 0.1579, 0.657, 0.9092], ["O", 0.9971, 0.9291, 0.7564], ["O", 0.218, 0.8381, 0.859], ["O", 0.2503, 0.2241, 0.7612], ["Al", 0.1302, 0.0564, 0.7788], ["O", 0.3924, 0.8513, 0.8991], ["Al", 0.216, 0.0895, 0.938], ["O", 0.8728, 0.389, 0.7167], ["Ti", 0.5581, 0.7744, 0.7727], ["O", 0.48, 0.122, 0.7877], ["O", 0.7487, 0.8146, 0.8712], ["O", 0.5371, 0.5271, 0.6615], ["O", 0.6447, 0.3363, 0.9588], ["O", 0.6421, 0.5414, 0.7112], ["Al", 0.1391, 0.6357, 0.9475], ["O", 0.523, 0.9891, 0.6657], ["Al", 0.9383, 0.8862, 0.8807], ["O", 0.4799, 0.2474, 0.718], ["Al", 0.3052, 0.2173, 0.7248], ["O", 0.3905, 0.7384, 0.7949], ["O", 0.0439, 0.068, 0.8684], ["Ti", 0.0819, 0.7994, 0.7534], ["O", 0.1998, 0.5165, 0.7199], ["Ti", 0.8848, 0.1513, 0.7999], ["O", 0.0646, 0.9836, 0.9607], ["O", 0.4664, 0.4858, 0.9594], ["Al", 0.5329, 0.0038, 0.8805], ["Al", 0.9946, 0.3151, 0.9452], ["O", 0.0099, 0.7328, 0.7892], ["O", 0.2305, 0.9782, 0.7629], ["Ti", 0.3833, 0.0966, 0.8216], ["Ti", 0.3293, 0.7635, 0.8299], ["O", 0.5104, 0.4507, 0.7755], ["O", 0.1391, 0.6268, 0.8244], ["O", 0.4039, 0.2004, 0.6637], ["O", 0.8394, 0.6703, 0.6639], ["O", 0.1911, 0.2015, 0.9163], ["Ti", 0.2787, 0.4859, 0.6872], ["O", 0.5974, 0.7914, 0.7035], ["O", 0.2293, 0.4578, 0.9084], ["O", 0.6292, 0.7642, 0.8103], ["O", 0.3591, 0.1714, 0.9621], ["O", 0.8011, 0.0017, 0.7711], ["Ti", 0.6758, 0.7819, 0.9124], ["Ti", 0.0839, 0.8005, 0.8262], ["O", 0.0531, 0.4915, 0.768], ["O", 0.8661, 0.8847, 0.9196], ["O", 0.4315, 0.6322, 0.7512], ["O", 0.0201, 0.0046, 0.6601], ["Ti", 0.5166, 0.374, 0.6844], ["Al", 0.979, 0.6482, 0.6798], ["O", 0.2911, 0.6306, 0.9604], ["O", 0.8164, 0.1745, 0.6641], ["O", 0.6004, 0.1303, 0.9108]]}, "definitions": "The barrier for holes is the channel's valence edge less the insulator's, and that for electrons is the insulator's conduction edge less the channel's. By our own rule, the glass's valence edge passes over one filled level for every 20 anions, which in oxides usually puts it 0.2 to 0.7 eV under the highest, and with nitrogen can put it further. Its conduction edge passes over up to as many empty levels that are spread over fewer than ten atoms.", "run_times": ["r²SCAN and HSE06 on the channel's crystal (4 atoms): 11 s on 16 vCPUs (Intel Xeon).", "melt, quench and vibrations of the glass with PET-MAD, 6 runs (112 atoms): 2,667 to 2,996 s each on 4 vCPUs (AMD EPYC).", "r²SCAN relaxation of the glass in the DFT code, 6 runs (112 atoms): 187 to 575 s each on 16 vCPUs (AMD EPYC, Intel Xeon).", "levels of the glass in the DFT code, once with HSE06 and twice with dielectric-dependent PBE0, 6 runs (112 atoms): 313 to 1,207 s each on 16 vCPUs (AMD EPYC, Intel Xeon).", "melt and quench of the insulator on the channel with PET-MAD, 10 runs (289 atoms): 1,029 to 2,101 s each on 16 vCPUs (AMD EPYC, Intel Xeon).", "r²SCAN relaxation of the stack in the DFT code, 10 runs (379 atoms): 300 to 1,077 s each on 16 vCPUs (AMD EPYC, Intel Xeon)."]}